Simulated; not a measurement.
{"formula": "SrMnO(BO3)", "space_group": "Pnma", "property": "Bader charges", "method": {"name": "r²SCAN+U (U = 1.7 eV on Mn), with Bader's analysis of the density", "program": "our DFT code", "known_error": "In our tests on over 100 crystals, our DFT code's and VASP's mean charges of an element differed by 0.01 e in the median, and by about 0.3 e at most, in perchlorates, where our DFT code's match a calculation with all the electrons."}, "notes": ["Sites are numbered by element in the order of the structure's list, and are given only where an element's atoms differ by 0.05 e or more.", "A Bader charge is not an oxidation state: in a salt it's usually smaller, and in an alloy it also counts how the atoms share the space.", "Our own script averages the atoms' charges, and gives any maximum of the density on a bond between two like atoms of a non-metal or metalloid to those atoms.", "The remaining notes are on the crystal's structure and ground state.", "In our tests on oxides, the gap in r²SCAN with a U missed measured ones by 0.5 eV on average, and was about as often too wide as too narrow.", "r²SCAN+U can choose the wrong magnetic order, or give one to a crystal that really has none."], "caution": "The crystal's structure or ground state is in some doubt; see the notes after the results.", "structure": {"cell": {"a": 6.152, "b": 5.986, "c": 8.987}, "sites": [["Sr", "4c", 0.0143, 0.25, 0.3521], ["Mn", "4a", 0, 0, 0], ["B", "4c", 0.1936, 0.25, 0.7427], ["O", "4c", 0.1259, 0.25, 0.0889], ["O", "4c", 0.2323, 0.25, 0.5915], ["O", "8d", 0.1725, 0.0478, 0.8168]], "relaxed_in": "r²SCAN+U (U = 1.7 eV on Mn)", "starting_structure": "a calculated one from the Open Quantum Materials Database"}, "values": {"mean_charges_e": {"Sr": 1.65, "Mn": 1.83, "B": 2.4, "O": -1.47}, "charges_of_unlike_sites_e": {"O1": -1.26, "O2": -1.58, "O3": -1.52}, "mean_basin_volumes_Å3": {"Sr": 16.9, "Mn": 8.2, "B": 1.6, "O": 14.0}}, "ground_state": {"method": "r²SCAN+U", "program": "our DFT code", "energy_above_hull_meV_per_atom": 0, "magnetic_order": "ferromagnetic", "kind_of_order_is_decided_in_this_method": false}, "notes_on_the_results": {"notes": ["The remaining notes are on the crystal's structure and ground state.", "The magnetic order is undecided, since the lowest states are too close to rank with confidence.", "The gap depends on the order: in r²SCAN+U and on the same k-points, another state, with opposed spins and no net moment, has a gap that is 0.18 eV wider."]}, "run_times": {"this_property": ["Our DFT code, r²SCAN+U single point with Bader charges (28 atoms, 120 k-points, spin-polarised): 43 s on 16 vCPUs (AMD EPYC)."]}}